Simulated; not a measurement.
{"material": "amorphous SiO₂/largely crystalline HfO₂ with an oxide layer of 75% Dy and 25% B", "family": "dipole layers between amorphous silica and largely crystalline hafnia", "design": {"dopant": "Dy", "codopant": "B", "share": 25}, "added_cations_1e14_per_cm2": {"B": 1.81, "Dy": 5.44}, "method": "Learned potentials made this structure. NEP89 quenched the two films, and PET-MAD relaxed them, and then, with every mass set to 25 u, melted the middle of the stack at 5000 K, held it at 3200 K for 4.5 ps, cooled it to 1400 K in 9 ps and then to 100 K, and relaxed it. r²SCAN in our DFT code at 500 eV (PAW, Γ point, dipole correction) then relaxed it for up to 12 steps, towards 0.12 eV/Å. Atoms tagged 0 stayed where the potentials put them, and those tagged 2 moved as one body. The undoped stacks' and crystalline oxides' values were calculated beforehand in our DFT code, with the same PAW files. A threshold shift is the vacuum step of a blank, which is the same stack with a layer of HfO₂, less this stack's. The learned potential is poor for open 4f shells, so it melted Y in place of Dy, and only the DFT relaxation tells the two apart. There Dy is trivalent, with its 4f electrons held in the core, so their levels are left out of the gap.", "check_against_measurements": "This method missed its check: for six elements, differences between mean shifts were 0.32 V off, where 0.25 was allowed and predicting no change gives 0.44. That supports a large change's direction, and not its size. The other quantities are unchecked. No measured shift was compared for B. Measured with Dy alone, in other stacks: about −0.25 V from a 1 nm cap, of which an unknown share reached the interface (Van Elshocht et al., Journal of Vacuum Science and Technology B 27, 209, 2009).", "limits": "There is no silicon channel, gate metal or fixed charge, and the layer was put at the interface by hand. The potentials have no explicit long-range electrostatics. PET-MAD's energies favour large dipoles more than r²SCAN's do, so it probably exaggerates differences between layers. The slab's free faces can set its gap. The melt's height is fixed by an assumed volume for each oxide, which the added thickness mostly repeats.", "note": "This is one small glass. Its step scatters from glass to glass by 0.6 to 1.2 V, depending on the layer, so only the mean of many is a prediction. A state's shares are as our DFT code divides it among the atoms, and another division would give other shares.", "caution": "Some of these results are doubtful; see the notes after them.", "zero_of_the_shifts": "The blank only adds HfO₂ to HfO₂, which should shift nothing, yet its vacuum step lies 0.26 ± 0.05 V from that of the stack with no layer, for an unknown cause. So the zero of these shifts is unsure by about that much, and those from the blank were mostly more negative than the measured ones. This layer's mean shift is negative from the blank and positive from the stack with no layer, so the calculation doesn't show which way it moves a threshold.", "threshold_shift_of_all_cells_V": {"mean": -0.259, "standard_error": 0.069, "cells": 128, "mean_from_the_stack_with_no_layer": 0.006}, "r2SCAN": {"vacuum_step_hafnia_less_silica_eV": -0.984, "slab_gap_eV": 4.086, "highest_filled_state_shares": {"O": 0.96, "Si": 0.0, "Hf": 0.04, "B": 0.0, "Dy": 0.0}, "lowest_empty_state_shares": {"O": 0.58, "Si": 0.02, "Hf": 0.33, "B": 0.01, "Dy": 0.05}, "threshold_shift_V": -0.96, "largest_force_left_eV_per_angstrom": 0.108, "dopants": {"B": {"effective_coordination_number": 2.95, "oxygen_bond_angstrom": 1.367, "share_of_its_oxygens_on_Si": 0.0, "share_of_its_oxygens_on_Hf": 0.83}, "Dy": {"effective_coordination_number": 5.37, "oxygen_bond_angstrom": 2.273, "share_of_its_oxygens_on_Si": 0.57, "share_of_its_oxygens_on_Hf": 0.63}}, "Si_O_Si_bridges": 40, "oxygens_on_one_Si": 16, "O_O_bonds": 0}, "structure_from_the_learned_potentials": {"cell_angstrom": [10.5, 10.5, 29.0], "elements": "O O O O O Si Si O Si Si Si Si O O O O O O Si O O O Si O Si Si O Si Si O O O O O O Si O O O O Si O O O O Si Si Si O O O Si Si Si O O O O O O O Si O O O Si O O Si Si O O Hf Hf O Hf Hf O Hf O O O O O Hf O O O O Hf O O Hf Hf Hf Hf Hf O Hf O O Hf Hf O O O O O O O O Hf O O Hf O Hf O O O O O Hf O O Hf O O O O O Hf O O O O Hf O Hf O O O Hf O B Dy O O O Dy O Dy O O O O B O O O Dy Dy Dy O", "tags": "11100010101011010011110001001100010111001110101101010011110111000111000021212112221112111112212111112221211122222222222121111112212221112112122211111111111111111111", "positions_angstrom": [[7.305, 0.659, 9.584], [1.206, 7.988, 9.519], [2.868, 2.384, 10.363], [3.056, 2.138, 5.2], [9.836, 2.84, 7.492], [6.588, 8.017, 8.449], [9.578, 6.711, 12.117], [6.633, 6.939, 7.245], [2.798, 8.245, 9.25], [5.746, 5.693, 6.757], [7.082, 8.044, 12.982], [9.728, 3.36, 5.938], [9.435, 9.788, 10.324], [1.209, 0.192, 16.972], [7.892, 8.933, 8.294], [5.631, 7.714, 12.405], [4.562, 0.267, 6.367], [6.863, 2.815, 7.432], [5.059, 7.141, 10.959], [1.024, 2.17, 12.244], [7.797, 9.258, 12.196], [6.309, 7.4, 9.914], [1.737, 2.535, 6.033], [1.404, 1.349, 7.109], [3.181, 6.99, 6.612], [0.601, 6.501, 9.759], [0.522, 5.616, 8.442], [4.098, 9.515, 7.234], [9.374, 9.534, 11.899], [4.989, 7.0, 19.691], [2.936, 9.624, 8.385], [5.341, 8.984, 8.123], [10.031, 4.957, 6.063], [7.88, 2.308, 11.65], [1.696, 6.51, 6.211], [1.608, 1.5, 10.812], [3.751, 8.086, 10.568], [4.706, 5.614, 11.111], [3.284, 7.019, 8.247], [5.412, 4.876, 8.118], [4.886, 0.875, 13.001], [0.475, 1.663, 9.626], [8.108, 6.762, 12.789], [1.871, 3.975, 6.802], [7.425, 0.279, 16.175], [6.883, 3.196, 5.838], [6.467, 10.078, 15.109], [1.693, 5.686, 12.413], [3.531, 8.483, 6.111], [8.818, 6.87, 20.19], [0.426, 2.668, 5.078], [0.095, 6.934, 17.351], [5.512, 3.273, 8.233], [0.095, 1.511, 8.065], [9.194, 6.798, 16.562], [1.88, 10.455, 11.196], [1.648, 5.862, 10.817], [7.031, 5.667, 18.448], [6.562, 4.777, 5.708], [5.471, 1.156, 11.498], [10.019, 0.045, 12.923], [8.511, 10.203, 9.062], [9.449, 0.382, 7.967], [4.343, 6.039, 6.032], [8.344, 2.953, 5.23], [6.772, 1.723, 10.669], [5.855, 2.881, 9.792], [2.501, 4.336, 12.636], [0.892, 5.282, 6.903], [4.426, 1.811, 5.99], [4.299, 2.592, 7.414], [5.72, 2.302, 5.142], [7.268, 1.786, 23.492], [0.255, 0.001, 18.988], [2.015, 0.643, 23.912], [0.247, 3.755, 19.399], [3.768, 1.793, 23.492], [2.413, 7.046, 19.681], [0.12, 7.552, 20.028], [2.012, 5.896, 23.92], [0.265, 3.046, 21.913], [9.015, 8.336, 23.861], [10.268, 8.189, 12.311], [1.958, 4.433, 20.271], [4.246, 3.762, 16.289], [5.52, 0.643, 23.915], [6.911, 2.408, 18.148], [1.157, 6.38, 16.223], [1.859, 9.589, 20.212], [7.136, 3.951, 19.419], [1.698, 0.734, 14.746], [0.263, 5.572, 22.105], [3.763, 7.046, 23.49], [3.237, 10.372, 16.292], [9.016, 9.704, 22.383], [2.908, 6.681, 15.259], [6.985, 7.542, 19.845], [8.217, 3.018, 15.027], [8.582, 1.855, 16.906], [2.784, 4.405, 15.155], [9.013, 5.894, 23.923], [0.265, 1.789, 23.493], [5.517, 9.708, 22.387], [9.701, 3.504, 17.479], [5.515, 5.899, 23.919], [0.227, 5.855, 18.59], [5.633, 9.472, 20.188], [3.816, 4.472, 18.035], [7.268, 0.321, 22.095], [5.515, 3.085, 23.867], [9.016, 3.081, 23.875], [2.014, 9.71, 22.383], [2.012, 8.338, 23.856], [0.264, 8.298, 21.903], [7.266, 7.044, 23.492], [0.264, 0.325, 22.097], [9.015, 4.454, 22.4], [7.275, 3.044, 21.914], [5.512, 8.339, 23.862], [4.688, 6.261, 15.963], [3.766, 8.298, 21.904], [3.842, 9.885, 18.157], [2.119, 2.784, 13.954], [2.358, 6.912, 13.26], [0.715, 1.876, 19.292], [3.654, 8.656, 19.785], [9.525, 9.416, 20.2], [7.27, 8.293, 21.905], [3.764, 5.571, 22.107], [4.091, 2.287, 13.281], [3.769, 0.324, 22.099], [5.515, 4.459, 22.397], [2.017, 3.084, 23.867], [3.908, 10.17, 13.311], [8.972, 4.082, 20.228], [5.927, 3.593, 15.28], [0.264, 7.046, 23.489], [5.434, 4.385, 20.311], [3.675, 5.387, 19.732], [9.014, 0.638, 23.913], [7.034, 8.441, 18.085], [7.267, 5.57, 22.106], [2.012, 4.457, 22.396], [3.767, 3.046, 21.91], [7.194, 3.963, 15.108], [9.784, 4.784, 15.657], [0.324, 8.354, 18.11], [2.66, 8.654, 15.331], [5.202, 9.773, 16.053], [9.434, 2.078, 13.249], [9.977, 1.114, 15.544], [6.849, 6.812, 16.553], [6.242, 0.606, 13.887], [9.636, 6.469, 10.511], [3.669, 1.861, 16.198], [0.068, 5.668, 12.887], [0.715, 0.676, 15.775], [8.984, 0.57, 18.268], [6.964, 8.549, 14.564], [7.633, 5.252, 15.151], [6.202, 10.416, 18.195], [1.918, 9.449, 13.047], [4.223, 3.554, 11.381], [0.327, 3.411, 14.398]]}, "structure_after_r2SCAN": {"cell_angstrom": [10.5, 10.5, 29.0], "elements": "O O O O O Si Si O Si Si Si Si O O O O O O Si O O O Si O Si Si O Si Si O O O O O O Si O O O O Si O O O O Si Si Si O O O Si Si Si O O O O O O O Si O O O Si O O Si Si O O Hf Hf O Hf Hf O Hf O O O O O Hf O O O O Hf O O Hf Hf Hf Hf Hf O Hf O O Hf Hf O O O O O O O O Hf O O Hf O Hf O O O O O Hf O O Hf O O O O O Hf O O O O Hf O Hf O O O Hf O B Dy O O O Dy O Dy O O O O B O O O Dy Dy Dy O", "tags": "11100010101011010011110001001100010111001110101101010011110111000111000021212112221112111112212111112221211122222222222121111112212221112112122211111111111111111111", "positions_angstrom": [[7.256, 0.667, 9.542], [1.163, 7.984, 9.483], [2.822, 2.335, 10.326], [3.056, 2.138, 5.2], [9.836, 2.84, 7.492], [6.588, 8.017, 8.449], [9.467, 6.691, 12.083], [6.633, 6.939, 7.245], [2.759, 8.248, 9.239], [5.746, 5.693, 6.757], [6.975, 8.05, 12.978], [9.728, 3.36, 5.938], [9.363, 9.793, 10.329], [0.978, 0.231, 16.933], [7.892, 8.933, 8.294], [5.527, 7.741, 12.391], [4.562, 0.267, 6.367], [6.863, 2.815, 7.432], [5.005, 7.161, 10.931], [1.016, 2.081, 12.263], [7.704, 9.268, 12.214], [6.284, 7.415, 9.918], [1.737, 2.535, 6.033], [1.404, 1.349, 7.109], [3.181, 6.99, 6.612], [0.544, 6.51, 9.753], [0.522, 5.616, 8.442], [4.098, 9.515, 7.234], [9.274, 9.517, 11.891], [4.664, 7.054, 19.599], [2.936, 9.624, 8.385], [5.341, 8.984, 8.123], [10.031, 4.957, 6.063], [7.793, 2.233, 11.666], [1.696, 6.51, 6.211], [1.568, 1.462, 10.804], [3.705, 8.102, 10.553], [4.645, 5.637, 11.076], [3.284, 7.019, 8.247], [5.412, 4.876, 8.118], [4.78, 0.934, 12.958], [0.423, 1.676, 9.634], [7.996, 6.771, 12.753], [1.871, 3.975, 6.802], [7.234, 0.26, 16.158], [6.883, 3.196, 5.838], [6.288, 10.09, 15.07], [1.576, 5.653, 12.419], [3.531, 8.483, 6.111], [8.476, 6.904, 20.128], [0.426, 2.668, 5.078], [-0.152, 6.977, 17.277], [5.512, 3.273, 8.233], [0.095, 1.511, 8.065], [8.975, 6.821, 16.449], [1.814, 10.395, 11.117], [1.568, 5.877, 10.829], [6.736, 5.649, 18.385], [6.562, 4.777, 5.708], [5.376, 1.065, 11.437], [9.962, 0.004, 12.908], [8.479, 10.223, 9.047], [9.449, 0.382, 7.967], [4.343, 6.039, 6.032], [8.344, 2.953, 5.23], [6.687, 1.682, 10.663], [5.808, 2.872, 9.794], [2.373, 4.292, 12.6], [0.892, 5.282, 6.903], [4.426, 1.811, 5.99], [4.299, 2.592, 7.414], [5.72, 2.302, 5.142], [6.93, 1.849, 23.406], [0.006, 0.07, 18.922], [1.677, 0.706, 23.826], [-0.066, 3.802, 19.332], [3.429, 1.856, 23.406], [2.11, 7.125, 19.547], [-0.242, 7.603, 19.954], [1.674, 5.959, 23.834], [-0.074, 3.109, 21.827], [8.677, 8.399, 23.775], [10.158, 8.162, 12.283], [1.616, 4.523, 20.202], [4.052, 3.93, 16.253], [5.181, 0.705, 23.829], [6.602, 2.386, 18.122], [0.955, 6.426, 16.189], [1.565, 9.668, 20.136], [6.811, 3.943, 19.384], [1.416, 0.67, 14.696], [-0.076, 5.634, 22.019], [3.424, 7.109, 23.404], [2.998, 10.462, 16.14], [8.677, 9.767, 22.297], [2.719, 6.718, 15.253], [6.645, 7.591, 19.789], [8.086, 3.056, 14.908], [8.293, 1.903, 16.85], [2.643, 4.556, 15.055], [8.674, 5.957, 23.836], [-0.074, 1.852, 23.407], [5.178, 9.77, 22.301], [9.419, 3.55, 17.391], [5.176, 5.961, 23.833], [-0.088, 5.901, 18.516], [5.317, 9.522, 20.106], [3.436, 4.45, 17.997], [6.929, 0.384, 22.008], [5.176, 3.147, 23.781], [8.678, 3.144, 23.789], [1.676, 9.773, 22.297], [1.673, 8.4, 23.77], [-0.074, 8.36, 21.817], [6.927, 7.106, 23.406], [-0.074, 0.387, 22.011], [8.676, 4.516, 22.314], [6.936, 3.107, 21.828], [5.173, 8.402, 23.776], [4.49, 6.208, 15.986], [3.427, 8.361, 21.817], [3.575, 9.97, 18.045], [2.096, 2.76, 14.023], [2.205, 6.899, 13.264], [0.484, 1.951, 19.195], [3.337, 8.728, 19.683], [9.218, 9.469, 20.101], [6.931, 8.356, 21.819], [3.426, 5.633, 22.02], [4.114, 2.414, 13.206], [3.43, 0.387, 22.013], [5.177, 4.521, 22.311], [1.678, 3.147, 23.781], [3.679, 10.359, 13.382], [8.65, 4.114, 20.147], [5.839, 3.56, 15.482], [-0.075, 7.108, 23.403], [5.107, 4.444, 20.231], [3.344, 5.444, 19.663], [8.675, 0.7, 23.827], [6.738, 8.465, 18.024], [6.928, 5.633, 22.02], [1.674, 4.52, 22.31], [3.428, 3.109, 21.824], [7.049, 3.975, 15.083], [9.616, 4.79, 15.562], [0.022, 8.404, 18.03], [2.488, 8.701, 15.292], [4.97, 9.906, 15.977], [9.408, 2.054, 13.241], [9.718, 1.116, 15.502], [6.679, 6.796, 16.525], [6.127, 0.596, 13.829], [9.562, 6.466, 10.473], [3.252, 2.07, 15.852], [-0.064, 5.63, 12.866], [0.453, 0.67, 15.736], [8.754, 0.68, 18.224], [6.778, 8.55, 14.559], [7.449, 5.274, 15.054], [5.903, 10.461, 18.13], [1.723, 9.492, 13.022], [4.115, 3.594, 11.325], [0.284, 3.369, 14.428]]}, "notes_on_the_results": {"known_limit": "Where our DFT code holds a lanthanide's 4f shell in the core, it uses pslibrary's PAW files with an added f projector. That projector was set by agreement with VASP, so a repeat in VASP isn't wholly independent. "}, "run_times": ["melt and quench of 2 cells with the learned potential PET-MAD, 64 runs (164 atoms): 3,274 to 5,510 s each on 4 vCPUs (AMD EPYC).", "r²SCAN relaxation in our DFT code, 128 runs (164 atoms): 138 to 979 s each on 16 vCPUs (AMD EPYC, Intel Xeon).", "HSE06 single point in our DFT code, 4 runs (164 atoms): 504 to 807 s each on 16 vCPUs (AMD EPYC)."]}